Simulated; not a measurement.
{"formula": "Cs2CdF4", "space_group": "I4/mmm", "property": "relaxed structure and formation energy", "method": {"name": "r²SCAN", "program": "dft", "known_error": "On oxides and halides in our tests, it missed measured formation enthalpies by 0.07 eV per atom and volumes by 1% on average. Its competing phases and elements may have used any of our builds. Put on one zero, their energies agreed within 0.13 meV per atom in nine of ten, but about one magnetic run in fifty ended in another state."}, "notes": ["A learned potential took the relaxation's first steps, and DFT finished it. No distortion of lower symmetry was looked for, except any that an order of spins or orbitals brings, so the crystal may be unstable against one.", "The hull is built from a list of measured and predicted phases of these elements, in the same method. Most of those were relaxed by a learned potential and then loosely by DFT, which in a few left the potential's cell as it was.", "A label such as F1 counts that element's sites, in the structure's order.", "The formation energy is relative to bcc Cs, hcp Cd and F₂ molecules.", "Our list of phases has no other structure of this formula, so none was compared.", "The gap of a halide in r²SCAN is typically 25 to 35% too narrow, by our tests."], "structure": {"cell": {"a": 4.484, "c": 14.705}, "sites": [["Cs", "4e", 0, 0, 0.353], ["Cd", "2a", 0, 0, 0], ["F", "4c", 0, 0.5, 0], ["F", "4e", 0, 0, 0.1504]], "relaxed_in": "r²SCAN", "before_relaxation": {"source": "a calculated one, made by putting other elements into a structure from the Materials Project or the Crystallography Open Database and relaxing it with the learned potential PET-OMat", "space_group": "I4/mmm", "cell": {"a": 4.588, "c": 14.86}, "sites": [["Cs", "4e", 0, 0, 0.3538], ["Cd", "2a", 0, 0, 0], ["F", "4c", 0, 0.5, 0], ["F", "4e", 0, 0, 0.1511]]}}, "values": {"formation_energy_eV_per_atom": -2.783, "energy_above_hull_meV_per_atom": 0, "cohesive_energy_eV_per_atom": 3.63, "band_gap_eV": 4.88, "gap_is_direct": false, "least_direct_gap_eV": 5.7, "density_g_per_cm3": 5.1, "volume_Å3_per_atom": 21.12, "magnetic_order": "none", "dimensions_of_bonding": 3, "is_polar": false, "nearest_neighbours_Å": {"Cd–F": 2.21, "Cs–F": 2.98}, "neighbours": {"Cs": "9 F (1 at 2.98, 4 at 3.11 and 4 at 3.17 Å)", "Cd": "6 F (2 at 2.21 and 4 at 2.24 Å) [CdF₆ octahedron]", "F1": "2 Cd at 2.24 Å (180° apart) and 4 Cs at 3.11 Å", "F2": "1 Cd at 2.21 Å and 5 Cs (1 at 2.98 and 4 at 3.17 Å)"}, "shortest_distances_of_other_pairs_Å": {"Cs–Cd": 3.84}, "lowest_mixture_of_other_formulas": [{"formula": "Cs3Cd2F7", "space_group": "I4/mmm", "share_of_atoms": 0.857, "formation_energy_eV_per_atom": -2.761, "structure_is_from": "OQMD"}, {"formula": "CsF", "space_group": "Fm-3m", "share_of_atoms": 0.143, "formation_energy_eV_per_atom": -2.856, "structure_is_from": "the Materials Project"}], "energy_above_that_mixture_meV_per_atom": -8}, "notes_on_the_results": {"notes": ["Through its 6 F, Cd shares corners with 4 Cd (Cd–F–Cd 180°). That count leaves out Cs.", "The relaxed crystal is itself among the listed phases, one built by analogy with a form of Cs₂HgF₄.", "No moments survive from a start with parallel spins.", "The band gap is indirect, from the zone-boundary point k = (0.5, 0.5, 0.5) to Γ. The least direct gap lies at Γ. Here k is in the reciprocal axes of the conventional cell."]}, "run_times": {"relaxation_and_ground_state": ["The learned potential PET-MAD, first guess at the structure, which DFT may not use (7 atoms): 11 s on 4 vCPUs (AMD EPYC).", "r²SCAN single point, 2 runs (7 atoms): 8 s (75 k-points, spin-polarised) and 17 s (243 k-points) on 4 vCPUs (Intel Xeon).", "r²SCAN relaxation (7 atoms, 75 k-points, 4 steps): 11 s on 4 vCPUs (Intel Xeon).", "r²SCAN single point with band energies, 2 runs (7 atoms, 75 k-points): 11 s (bands at 6 k-points) and 19 s (bands at 55 k-points) on 4 vCPUs (Intel Xeon).", "Together these used 5.1 vCPU-minutes."]}}